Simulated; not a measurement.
{"material": "amorphous Al₅₁Ta₄₉ oxide", "nominal_atomic_percent": {"Al": 17.06, "O": 66.56, "Ta": 16.39}, "how_its_cells_were_made": "The learned potential PET-MAD-S 1.6 cooled 6 melts of about 102 atoms (starting temperature 3900 to 4300 K) at 85 to 94 K/ps, with its pressure corrected to DFT's, to 45% of their starting temperature, and then to 300 K in a few ps. VASP, in r²SCAN+rVV10 without spin, then relaxed each glass's atoms and volume at 0 K. Springs kept the hot anions from pairing. So fast a quench leaves more disorder than a real glass has, and the composition may really crystallise or unmix.", "cell": "Number 1 of 6. One cell's values scatter about the glass's.", "atoms_in_the_cell": {"Al": 17, "O": 68, "Ta": 17}, "structure": {"method": "A learned potential's quench, last relaxed in r²SCAN+rVV10 by our DFT code.", "cubic_cell_side_angstrom": 10.981, "positions_angstrom": {"Al": [[1.05, 10.08, 4.77], [2.79, 9.71, 0.4], [7.38, 8.02, 5.95], [9.92, 2.89, 9.5], [2.69, 1.45, 1.34], [6.31, 6.54, 0.04], [9.35, 2.46, 1.12], [0.17, 0.15, 10.76], [9.82, 8.51, 1.24], [9.38, 5.75, 4.35], [8.71, 2.92, 6.22], [6.72, 3.39, 10.31], [1.09, 3.33, 2.34], [10.38, 4.61, 7.14], [5.03, 0.9, 10.26], [5.57, 9.31, 9.91], [7.29, 4.95, 2.11]], "O": [[7.29, 6.68, 9.56], [6.51, 10.48, 7.33], [5.82, 7.1, 6.2], [4.21, 10.3, 10.49], [6.7, 4.78, 0.39], [7.59, 1.03, 4.04], [9.75, 1.92, 5.16], [5.28, 2.24, 3.19], [3.66, 0.37, 2.51], [2.44, 5.76, 4.58], [2.14, 8.31, 10.56], [3.54, 1.84, 10.7], [10.25, 1.64, 10.76], [10.82, 6.71, 4.55], [9.68, 5.68, 8.31], [6.03, 2.01, 0.34], [2.45, 8.79, 7.81], [0.86, 5.85, 10.9], [9.22, 10.8, 8.55], [9.56, 4.47, 5.56], [2.46, 2.41, 2.92], [1.81, 8.67, 3.9], [1.69, 0.09, 0.76], [10.55, 2.41, 2.52], [2.64, 6.42, 1.99], [0.57, 4.98, 2.52], [2.52, 0.09, 4.71], [10.26, 9.82, 0.33], [7.82, 3.14, 1.97], [8.05, 2.37, 9.62], [6.58, 10.78, 9.92], [7.68, 1.53, 6.73], [7.94, 6.57, 5.04], [8.54, 8.79, 2.41], [3.06, 4.89, 10.2], [10.64, 8.24, 8.88], [9.67, 4.03, 0.15], [3.34, 3.28, 8.01], [5.14, 1.79, 5.9], [2.85, 2.98, 5.3], [10.74, 10.61, 3.71], [6.43, 8.48, 0.19], [8.32, 8.05, 7.4], [6.33, 10.62, 1.89], [0.04, 7.43, 1.99], [6.0, 4.02, 8.83], [1.06, 4.74, 6.87], [5.02, 10.89, 4.48], [5.34, 1.53, 8.62], [4.74, 4.56, 6.11], [7.17, 3.94, 6.32], [6.76, 6.72, 1.82], [8.99, 5.44, 2.62], [7.36, 9.53, 5.08], [8.64, 0.91, 1.81], [5.4, 8.52, 3.43], [1.63, 2.93, 0.71], [0.99, 0.0, 9.18], [0.67, 3.35, 9.24], [0.35, 9.89, 6.33], [6.35, 4.82, 3.64], [5.12, 8.47, 8.49], [9.36, 7.11, 0.13], [3.41, 8.95, 1.84], [4.57, 6.78, 10.87], [3.3, 6.23, 7.25], [3.82, 8.74, 5.43], [9.67, 3.11, 7.73]], "Ta": [[5.17, 3.04, 7.49], [3.78, 9.57, 3.57], [3.76, 1.59, 4.28], [2.71, 4.72, 6.1], [2.38, 3.25, 9.85], [4.04, 7.92, 7.08], [1.3, 6.86, 3.41], [6.67, 1.47, 2.16], [6.36, 5.33, 5.38], [7.66, 0.62, 8.54], [6.73, 8.67, 2.08], [10.37, 5.66, 0.98], [0.76, 9.5, 8.1], [9.58, 1.03, 3.58], [2.75, 6.62, 0.15], [8.95, 7.22, 8.92], [6.58, 0.2, 5.59]]}}, "density": {"method": "The volume that VASP's r²SCAN+rVV10 gave after the learned potential's quench.", "known_error": "It was 4% from the measured density (root mean square) in 45 oxide glasses and dense films.", "g_per_cm3": 5.8}, "thermal_conductivity": {"method": "Calculated by the harmonic theory of Allen and Feldman, in r²SCAN+rVV10 without spin, by our plane-wave PAW DFT code. That relaxed the cell's atoms again at its volume, to 0.003 eV/Å, and found its force constants by perturbation theory, at 500 eV and Γ. They were interpolated to 4×4×4 wavevectors, with the long-ranged forces of the Born charges. A mode's diffusivity sums its couplings to the others by the heat flux, and we gave that sum's delta function a Gaussian's standard deviation of 1.2 meV, which is four spacings of the lower half of the modes. The modes have Bose–Einstein statistics, and the structure is frozen at every temperature. Anharmonicity, the long free paths of sound waves, any electrons' heat and a film's interfaces are left out.", "known_error": "It usually reads low, and it failed its check on films. For about 55 bulk oxide glasses at room temperature, it gave a median 0.8 of the measured value, and 0.65 to 1.1 for eight in ten. About a quarter of those were measured as diffusivities, which we multiplied by our own heat capacities. For 19 oxide and nitride films the median was 0.8 too, but that range was 0.5 to 1.6, and it predicted the changes between one laboratory's films no better than assuming none. In–Zn and In–Ga–Zn oxides read 0.45 to 0.75, and no oxide of Hf or Zr could be checked. Other temperatures are nearly unchecked, and the cold values can be much lower still, as Si₃N₄'s was at 100 K.", "at_300_k_w_per_m_k": 0.782, "along_x_y_and_z_at_300_k_w_per_m_k": [0.795, 0.77, 0.782], "by_temperature_w_per_m_k": {"100 K": 0.367, "150 K": 0.521, "200 K": 0.634, "250 K": 0.719, "300 K": 0.782, "400 K": 0.867, "500 K": 0.917, "600 K": 0.949}}, "dielectric_response": {"method": "Perturbation theory in r²SCAN+rVV10 by our DFT code, on a shifted 2×2×2 mesh, with the ions' part from the harmonic modes at Γ. One soft mode can dominate that part in a cell.", "known_error": "These weren't themselves checked against measurements. In 356 oxide cells both constants were a median 2% above those of a method in VASP, whose static constant erred by about 25% against measured oxides. That one was 1.6 to 1.8 times too high for five of nine films with much La or Zr, and only 0.4 to 0.6 of the four highest measured constants, those of Nb₂O₅, SrTa₂O₆, LaLuO₃ and a bismuth borate.", "electronic_dielectric_constant": 3.5, "static_dielectric_constant": 11.2, "mean_born_charges_e": {"Al": 3.13, "O": -2.14, "Ta": 5.42}}, "run_times": ["r²SCAN+rVV10 relaxation, perturbation theory with a field and Allen–Feldman sums in our DFT code (102 atoms): 500 s on 16 vCPUs (AMD EPYC)."]}